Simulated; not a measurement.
{"formula": "Ni2RhGe", "space_group": "P2_1", "property": "electric field gradients and quadrupole couplings", "method": {"name": "r²SCAN", "program": "our DFT code", "known_error": "In our tests on 74 crystals, none a known magnet or with a U, 83 quadrupole couplings lay typically 10% from the measured ones, but small ones can be far off, and in four salts with nearly degenerate d orbitals Fe's Mössbauer splittings were mostly 1.6 to 3 times too large."}, "notes": ["The gradients are for atoms at rest. Vzz is the tensor's principal value of largest size. A coupling is the size of eQVzz/h, for the isotope's tabulated quadrupole moment Q (Stone, IAEA, INDC(NDS)-0833, 2021). A site's number counts its element's sites in the structure's order.", "The gradients are those of the magnetic state, whose order, uneven filling of the orbitals or slight distortion can give a site a gradient or an asymmetry that the structure's symmetry forbids. Where it makes a site's atoms differ, the largest is given. An NQR line leaves out the hyperfine field of that order, which would split it."], "caution": "Some of these results are doubtful; see the notes after them.", "structure": {"cell": {"a": 4.282, "b": 5.35, "c": 4.291, "beta": 100.34}, "sites": [["Ni", "2a", 0.2112, 0, 0.2105], ["Ni", "2a", 0.2809, 0.7489, 0.7181], ["Rh", "2a", 0.2824, 0.2517, 0.715], ["Ge", "2a", 0.2221, 0.5004, 0.2201]], "relaxed_in": "r²SCAN", "starting_structure": "a calculated one from the Alexandria database"}, "values": {"sites": {"Ni1": {"Vzz_1e21_V_per_m2": -2.6, "asymmetry": 0.38, "isotope": "61Ni", "quadrupole_coupling_size_MHz": 10.2, "highest_NQR_line_MHz": 5.21}, "Ni2": {"Vzz_1e21_V_per_m2": -1.19, "asymmetry": 0.79, "isotope": "61Ni", "quadrupole_coupling_size_MHz": 4.68, "highest_NQR_line_MHz": 2.57}, "Rh": {"Vzz_1e21_V_per_m2": -2.16, "asymmetry": 0.66}, "Ge": {"Vzz_1e21_V_per_m2": -3.19, "asymmetry": 0.82, "Vzz_axis": "towards a neighbouring Ni", "isotope": "73Ge", "quadrupole_coupling_size_MHz": 15.1, "highest_NQR_line_MHz": 2.37}}}, "ground_state": {"method": "r²SCAN", "program": "our DFT code", "energy_above_hull_meV_per_atom": 71, "magnetic_order": "antiferromagnetic"}, "notes_on_the_results": {"notes": ["By Löwdin's projections, Ge's p orbital along the axis of Vzz holds 1.04 electrons, and the two across it 1.03 each on average. These counts move charge from anions to cations, so they compare only between sites with like neighbours, and to about 0.03 electron. In our tests an imbalance of under 0.2 electron followed the gradient poorly.", "The gradient at Ni1 and Ni2 is less sure than the known error says. In our repeats of gradients over 0.3 × 10²¹ V/m² that passed our other checks, our DFT code's and VASP's sizes differed by over a quarter at 17 of 48 sites of Ni and 12 of 44 of Ir, against 4% of all others.", "At Ni1, Ni2 and Rh, a coarser mesh of k-points may change the gradient by up to a quarter, or by 0.04 × 10²¹ V/m² where it is small.", "Where the asymmetry is near 1, Vzz's sign and axis say little.", "The remaining notes are on the crystal's structure and ground state.", "The crystal's structure is within 0.1 Å of space group C222_1.", "The crystal's relaxation began in space group I-4m2 with 4 atoms in the primitive cell, and didn't keep that symmetry.", "DFT often gives a metal weak moments that the real one lacks, so this one's may not be real.", "Against the structure on which the magnetic orders were first compared, the lowest one's relaxation strains the crystal by up to 1.3% and shifts atoms by up to 0.22 Å."]}, "run_times": {"this_property": ["Our DFT code, r²SCAN single point with electric field gradients, 2 runs (16 atoms, spin-polarised): 51 s (480 k-points) and 4.9 min (936 k-points) on 16 vCPUs.", "Our DFT code, r²SCAN single point (16 atoms, 1,200 k-points, spin-polarised): 6.2 min on 16 vCPUs (Intel Xeon).", "Together these used 3.2 vCPU-hours."]}}